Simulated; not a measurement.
{"reaction": "InEtCl2 → InEtCl + Cl", "what": "Loss of Cl from dichloro(ethyl)indium as a radical, in the gas", "ligands": {"Et": "ethyl"}, "about": "Each species is calculated as one uncharged molecule in vacuum, in its lowest form found, whatever its form in a real solid, liquid or vapour. Molecules are chosen to fill series, and some have never been made.", "series": ["Loss of Cl from MEtCl2 as a radical, in the gas", "Loss of X from InEtX2 as a radical, in the gas", "Loss of Cl from InCl2Z as a radical, in the gas"], "method": {"program": "Our DFT code, in Gaussian basis sets, with all electrons and scalar relativity (X2C).", "structures": "Shapes, conformers and spins were searched with the learned potential OrbMol-v2. The lowest few of each spin were then relaxed in PBE0-D3(BJ), which also gave the harmonic vibrations. That used x2c-TZVPPall on C and H, and the energies' basis on other atoms.", "energies": "Single points on those structures, each with a search for lower electronic states, in x2c-TZVPPall (quadruple zeta from K on) with added diffuse functions, and with no counterpoise correction. Open shells are unrestricted, and so is a singlet where that lowers it. Each species has the spin that is lowest in ωB97M-V, which is the main method. ωB97M(2) is a double hybrid.", "CCSD(T)": "On restricted Hartree–Fock orbitals, in x2c-TZVPPall, plus MP2's change on going to x2c-QZVPPall with added diffuse functions. Hf to Hg instead have cc-pwCVTZ-PP and cc-pwCVQZ-PP, with core potentials. The valence is correlated, with any shells just under it, and the rest is frozen. It isn't extrapolated to a complete basis.", "ωB97M-V in PySCF": "A repeat in a second code, PySCF, on the same structures, in def2-TZVPPD, which has core potentials beyond Kr and otherwise no relativity.", "thermal_terms": "An ideal gas at 1 bar, of rigid rotors with PBE0-D3(BJ)'s unscaled harmonic vibrations. The entropy of modes under about 100 cm⁻¹ is damped by Grimme's formula. Only one conformer counts, so entropies and free energies of floppy molecules are rough. All the methods share these terms, and the spin–orbit shift.", "charges_and_bond_orders": "Intrinsic charges and spin populations come from our DFT code's own form of intrinsic atomic orbitals, and bond orders are Wiberg–Mayer indices in similar orbitals.", "spin_orbit_coupling": "Its shift is that of self-consistent two-component PBE0, in a triple-zeta basis with spin–orbit core potentials on heavy atoms. A light degenerate radical has its first-order lowering instead, and a free F, Cl or Br atom has its hydride's shift plus that lowering (an atom's from our DFT code's built-in PBE atom)."}, "check_against_measurements": "This reaction counts as unchecked, as the check had too few cases like it. On 36 measured main-group bond enthalpies (nearly all to H, halogens or alkyls, and none of them to Ga or In), ωB97M-V is off by a mean of 10 kJ/mol (3.1%), and passes the marks that were set beforehand.", "check_of_the_search": "Of 139 random reactions that were searched again, with 2.5 times the effort and other random starts, 0 of 263 species and 2 of 32 saddles came out over 4 kJ/mol lower. The largest fall in a barrier was 41 kJ/mol (13%). The reaction enthalpies moved by a mean of 0.1 kJ/mol (0.04%). That leaves out 1 whose repeat hadn't ended.", "products_less_reactants": {"enthalpy_at_298_K_kJ_per_mol": {"ωB97M-V": 384.6, "PBE0-D3(BJ)": 373.8, "r²SCAN-D4": 372.6, "ωB97M(2)": 382.3, "CCSD(T)": 373.9, "ωB97M-V in PySCF": 382.4}, "agreement": "The 6 values agree on its sign. They span 12 kJ/mol, or 3% of ωB97M-V's.", "its_parts_kJ_per_mol": {"ωB97M-V electronic energy": 392.5, "spin–orbit shift": -3.6, "PBE0-D3(BJ) zero-point energy": -6.4, "heating to 298 K": 2.1}, "PBE0-D3(BJ)_entropy_at_298_K_J_per_mol_K": 136, "ωB97M-V_Gibbs_energy_at_1_bar_kJ_per_mol": {"298 K": 344, "500 K": 315, "700 K": 286}, "D3(BJ)_dispersion's_part_of_PBE0's_value_kJ_per_mol": 3.5}, "the_broken_bond_in_PBE0-D3(BJ)": {"ligand": "Cl", "distances_Å": {"In–Cl": 2.332}, "bond_order": 0.88, "relaxed_force_constant_N_per_m": 196, "ligand's_intrinsic_charge_e": -0.4, "ligand's_Bader_charge_e": -0.61, "electronic_energy_to_part_the_unrelaxed_fragments_kJ_per_mol": 393, "their_relaxation_afterwards_kJ_per_mol": {"the rest": -13, "the ligand": 0}}, "ceilings_on_the_rate": {"method": "A rough ceiling, as no path was searched: the equilibrium constant, times the rate at which the two products would rejoin if every collision of hard spheres 5 Å across did so, and at most kT/h. A barrier to rejoining, a change of spin or the need to line up makes the real rate lower, perhaps by powers of ten. It's the forward rate alone, in the high-pressure limit, so a small molecule at a reactor's pressure can be far slower, and a surface far faster. The rates aren't checked against measurements, and an error of 10 kJ/mol changes one 8-fold at 300 °C. The methods share their entropies, whose error can be tenfold too, and isn't in the spread.", "200 °C": {"log10_of_the_rate_per_s": {"ωB97M-V": -25.4, "PBE0-D3(BJ)": -24.2, "r²SCAN-D4": -24.0, "ωB97M(2)": -25.1, "CCSD(T)": -24.2}, "spread_across_methods_in_powers_of_ten": 1.3, "in_ωB97M-V": {"set_by": "the products' parting", "ΔH_kJ_per_mol": 385, "log10_of_the_prefactor_of_exp(−ΔH/RT)_per_s": 17.1}}, "300 °C": {"log10_of_the_rate_per_s": {"ωB97M-V": -17.9, "PBE0-D3(BJ)": -17.0, "r²SCAN-D4": -16.9, "ωB97M(2)": -17.7, "CCSD(T)": -17.0}, "spread_across_methods_in_powers_of_ten": 1.1, "in_ωB97M-V": {"set_by": "the products' parting", "ΔH_kJ_per_mol": 385, "log10_of_the_prefactor_of_exp(−ΔH/RT)_per_s": 17.1}}, "400 °C": {"log10_of_the_rate_per_s": {"ωB97M-V": -12.7, "PBE0-D3(BJ)": -11.9, "r²SCAN-D4": -11.8, "ωB97M(2)": -12.5, "CCSD(T)": -11.9}, "spread_across_methods_in_powers_of_ten": 0.9, "in_ωB97M-V": {"set_by": "the products' parting", "ΔH_kJ_per_mol": 385, "log10_of_the_prefactor_of_exp(−ΔH/RT)_per_s": 17.1}}}, "species": [{"species": "InEtCl2", "name": "dichloro(ethyl)indium", "formula": "C2H5Cl2In", "spin": "singlet", "starts_relaxed": {"by the learned potential": 24, "by DFT, until clearly higher": 2}, "in_PBE0-D3(BJ)": {"bonds_to_the_centre": [{"ligand": "Et", "count": 1, "distances_Å": {"In–C": 2.145}, "bond_order": 0.86, "relaxed_force_constant_N_per_m": 188, "ligand's_intrinsic_charge_e": -0.2}, {"ligand": "Cl", "count": 2, "distances_Å": {"In–Cl": 2.332}, "bond_order": 0.88, "relaxed_force_constant_N_per_m": 196, "ligand's_intrinsic_charge_e": -0.4}], "angles_degrees": {"C–In–Cl": [122, 127], "Cl–In–Cl": [112]}, "centre's_charge_e": {"intrinsic": 0.98, "Bader": 1.43}, "dipole_moment_D": 4.08, "highest_filled_level_eV": -8.17, "orbital_gap_eV": 6.48, "zero_point_energy_kJ_per_mol": 175.5, "entropy_at_298_K_J_per_mol_K": 390, "strongest_harmonic_infrared_bands_[cm⁻¹,km/mol]": [[349, 35], [362, 82], [1199, 36], [3044, 26], [3137, 15]], "atoms_Å": "In 0.000 0.000 0.000; C 0.456 -2.285 2.016; C -0.516 -1.153 1.733; H 0.516 -2.991 1.187; H 1.468 -1.920 2.200; H 0.145 -2.845 2.902; H -0.575 -0.442 2.559; H -1.531 -1.516 1.556; Cl 1.829 -0.542 -1.341; Cl -1.114 1.882 -0.794"}}, {"species": "InEtCl", "name": "chloro(ethyl)indium", "formula": "C2H5ClIn", "spin": "doublet", "⟨S²⟩_in_ωB97M-V": 0.761, "starts_relaxed": {"by the learned potential": 24, "by DFT, until clearly higher": 2}, "in_PBE0-D3(BJ)": {"bonds_to_the_centre": [{"ligand": "Et", "count": 1, "distances_Å": {"In–C": 2.264}, "bond_order": 0.8, "relaxed_force_constant_N_per_m": 86, "ligand's_intrinsic_charge_e": -0.15}, {"ligand": "Cl", "count": 1, "distances_Å": {"In–Cl": 2.397}, "bond_order": 0.88, "relaxed_force_constant_N_per_m": 154, "ligand's_intrinsic_charge_e": -0.44}], "angles_degrees": {"C–In–Cl": [110]}, "centre's_charge_e": {"intrinsic": 0.59, "Bader": 0.85}, "centre's_intrinsic_spin_population": 0.56, "dipole_moment_D": 3.73, "highest_filled_level_eV": -5.88, "orbital_gap_eV": 2.72, "zero_point_energy_kJ_per_mol": 169.1, "entropy_at_298_K_J_per_mol_K": 361, "strongest_harmonic_infrared_bands_[cm⁻¹,km/mol]": [[305, 56], [367, 16], [1029, 22], [1108, 90], [3022, 20]], "atoms_Å": "In 0.000 0.000 0.000; C 0.224 1.384 -2.797; C -0.588 1.555 -1.536; H -0.050 2.150 -3.532; H 1.295 1.475 -2.613; H 0.060 0.412 -3.265; H -1.660 1.413 -1.672; H -0.417 2.503 -1.023; Cl 1.885 -1.248 -0.794"}}, {"species": "Cl", "name": "chlorine atom", "formula": "Cl", "smiles": "[Cl]", "spin": "doublet", "⟨S²⟩_in_ωB97M-V": 0.752}], "run_times": ["search over shapes, conformers and spins, with the learned potential OrbMol-v2, 2 runs (9 to 10 atoms): 33 to 42 s each on 4 vCPUs (AMD EPYC).", "PBE0-D3(BJ) relaxations and vibrations, in our DFT code, 3 runs (1 to 10 atoms): 5 to 369 s each on 4 vCPUs (AMD EPYC, Intel Xeon).", "single points in four functionals, with PBE0's charges and bond orders, in our DFT code, 3 runs (1 to 10 atoms): 7 to 123 s each on 4 vCPUs (AMD EPYC, Intel Xeon).", "PBE0 single points without and with spin–orbit coupling, in our DFT code, 3 runs (2 to 10 atoms): 3 to 40 s each on 4 vCPUs (AMD EPYC).", "CCSD(T) in a triple-zeta basis, and MP2 in a quadruple-zeta one, in our DFT code (10 atoms): 55 s on 16 vCPUs (AMD EPYC).", "CCSD(T) in a triple-zeta basis, and MP2 in a quadruple-zeta one, in our DFT code (9 atoms): 175 s on 8 vCPUs (AMD EPYC).", "CCSD(T) in a triple-zeta basis, and MP2 in a quadruple-zeta one, in our DFT code (1 atoms): 4 s on 4 vCPUs (AMD EPYC).", "PBE0-D3(BJ) single points of the two unrelaxed fragments, in our DFT code (9 atoms): 12 s on 4 vCPUs (AMD EPYC)."]}